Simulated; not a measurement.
{"formula": "GeNb2O6", "space_group": "Cc", "property": "point defect", "of": {"defect": "Ga on Ge's site"}, "method": {"name": "r²SCAN supercell at one k-point, searched from several starting structures in PBEsol, corrected for its size, and set against HSE06's band edges", "program": "VASP 6.6.1, with our DFT code for the band edges and the permittivity, and pydefect 0.10.1 for the correction"}, "notes": ["Charges from +1 to −1 were calculated, in a supercell of 72 atoms whose images lie 10.4 Å apart. There, at one mean-value k-point, away from Γ, VASP relaxed eight defect structures with PBEsol, and then, with r²SCAN, the best at each charge that the defect held. A relaxation stops, often at its first step in the second functional, once it is predicted to gain under 4 meV more in the first or 8 meV in the second, and that gain is counted. One that runs out of steps may have up to 50 meV left. The size correction (after Kumagai and Oba) uses a static permittivity of 20 to 47 by axis.", "The remaining notes are on the crystal's structure and ground state.", "The gap in r²SCAN is typically 20 to 30% too narrow, by our tests."], "caution": "Some of these results are doubtful; see the notes after them.", "values": {"host_band_gap_eV": 2.69, "stable_charges": [1, 0, -1], "transition_levels": [{"charges": "+1/0", "above_valence_band_eV": 1.56, "below_conduction_band_eV": 1.13}, {"charges": "0/-1", "above_valence_band_eV": 1.8, "below_conduction_band_eV": 0.89}], "formation_energy_with_fermi_level_at_valence_band_top_eV": {"+1": -0.09, "0": 1.48, "-1": 3.27}, "formation_energy_with_fermi_level_in_mid_gap_eV": 1.26, "growth_for_these_energies": {"favours_the_defect": "most", "chemical_potentials_from_elements_at_0_K_eV": {"Ga": -1.19, "Ge": 0.0}, "in_equilibrium_with": ["the phases into which the crystal would decompose, in its place", "elemental Ge", "solid GeO₂ from the Materials Project", "solid Nb₂O₅ from the Materials Project", "solid GaNbO₄ from the Materials Project"]}, "unpaired_electrons": {"+1": 0, "0": 1, "-1": 0}, "capture_of_a_carrier": {"charge_before": -1, "captures": "hole", "zero_phonon_line_eV": 1.8, "relaxation_energy_eV": 1.06, "mean_phonon_energy_meV": 46, "huang_rhys_factor": 23.1, "classical_barrier_to_nonradiative_capture_eV": 0.13, "emission_peak_if_radiative_eV": 0.74, "emission_width_at_300_K_eV": 0.62}}, "structure": {"cell": {"a": 16.862, "b": 4.876, "c": 5.574, "beta": 89.99}, "sites": [["Ge", "4a", 0, 0.1895, 0], ["Nb", "4a", 0.1627, 0.2457, 0.3805], ["Nb", "4a", 0.3255, 0.2567, 0.0232], ["O", "4a", 0.0599, 0.077, 0.2946], ["O", "4a", 0.1321, 0.4588, 0.6309], ["O", "4a", 0.2083, 0.0612, 0.0457], ["O", "4a", 0.2713, 0.4371, 0.3423], ["O", "4a", 0.3483, 0.0415, 0.7598], ["O", "4a", 0.4213, 0.4253, 0.0756]], "relaxed_in": "r²SCAN", "starting_structure": "a guess, made by putting other elements into another crystal's structure, and relaxing or resizing it with learned potentials"}, "ground_state": {"method": "r²SCAN", "program": "our DFT code", "energy_above_hull_meV_per_atom": 17, "magnetic_order": "none"}, "notes_on_the_results": {"notes": ["Aligned by the mean electrostatic potential, HSE06's valence-band top lies 0.31 eV below r²SCAN's, and its conduction-band bottom 0.35 eV above r²SCAN's, whose gap is 2.03 eV with the supercell's settings. Unless it is said below, a deep level stays put while those edges move, so its depth changes by that edge's shift.", "At a charge of −1, it has 3 O at 2.07 to 2.24 Å, where Ge had 3 O at 1.90 to 2.00 Å. At a charge of 0, with one unpaired electron and 55% of the atoms' spin on one Ga, it has 3 O at 1.87 to 1.99 Å, where Ge had 3 O at 1.90 to 2.00 Å. At a charge of +1, it has 4 O at 1.80 to 2.05 Å, where Ge had 3 O at 1.90 to 2.00 Å, and lies 0.6 Å off the site.", "These energies put the crystal 17 meV per atom above its competing phases of other formulas, which is within the functional's error, so it is taken as level with them, which narrows the chemical potentials' range or fixes them.", "At a charge of −1 the defect can capture a hole from the valence-band top, which frees 1.80 eV. The atoms then move, by 3.5 amu^½ Å in mass-weighted distance, and give 1.06 eV to phonons, so the emission peaks at 0.74 eV. Of that relaxation, 0.28 eV is the correction for the cell's size, mostly for the ions' polarisation beyond it. The motion and its forces are only those within the cell. By the forces that set off that motion, the phonons' mean energy is 46 meV, and so the Huang–Rhys factor is 23. That makes the band 0.52 eV wide at half its height in the cold, and 0.62 eV at 300 K. The two states' parabolas cross 0.13 eV up, which is the classical barrier to capture without light. Any error in HSE06's gap passes into these energies. Stiff modes rule the phonons' mean energy, so the Huang–Rhys factor is a lower bound. The hole is taken from its band's edge, though by this method it first traps itself in this crystal, by 0.56 eV, which would lower the zero-phonon line by as much. In our tests in GaN, this method's emission peaks were 0.15 to 0.9 eV too low.", "O₂ is taken as no richer than at 1000 K and 1 bar, and all else is at 0 K. With the Fermi level less than 0.09 eV above the valence-band top its energy is below zero, so it would form until it had pushed the Fermi level back.", "The charge 0 is stable by only 0.12 eV, which is within this method's error, so it may not be stable at all. Only the nearest neighbours are listed, so longer bonds may be left out. In such a compound of Nb, HSE06's gap may be too wide as well as too narrow, and the levels' depths err with it. The edges' error also passes into the formation energies of charged states, and of those with a shallow or localised carrier."], "on_the_method": {"known_error": "Twenty donors' levels were 0.15 eV from measured ones on average, but the seven deeper than 0.1 eV were 0.4 off and the worst 1.4; formation energies were 0.5 eV off for Schottky and Frenkel pairs, nearly all in halides, and a like calculation of neutral oxygen vacancies was 0.8 eV off."}}, "run_times": {"this_property": ["Our DFT code, r²SCAN single point (18 atoms, 36 k-points): 14 s on 4 vCPUs (Intel Xeon).", "Our DFT code, HSE06 single point with band energies (18 atoms, 36 k-points, bands at 2 k-points): 46 s on 16 vCPUs (AMD EPYC).", "Our DFT code, r²SCAN single point with band energies (18 atoms, 100 k-points, bands at 4 k-points): 39 s on 4 vCPUs (Intel Xeon).", "Our DFT code, r²SCAN DFPT Γ-point phonons, permittivity and Born charges with their ground state (18 atoms, 72 k-points, further k-points of its own for the field's response): 89 s on 16 vCPUs (AMD EPYC).", "pydefect, finite-size charge corrections, 8 runs: 1 to 3 s each on 4 vCPUs (AMD EPYC), summing to 15 s.", "Its runs, timed or not, include those on the perfect crystal, and any on an element, but not those behind its hull of competing phases."]}}